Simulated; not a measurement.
{"material": "amorphous P₁₄Se₈₆", "family": "infrared chalcogenide glasses", "design": {"base": "Se", "second": "P", "second_percent": 14, "third": null, "third_percent": 0, "fourth": null, "fourth_percent": 0}, "nominal_atomic_percent": {"P": 14.0, "Se": 86.0}, "method": "One cell of this glass, which learned potentials quenched from the melt and DFT then relaxed. One cell's values scatter about the glass's. The melts were cooled under a load, which was chosen to bring six trial glasses near their measured densities. So fast a quench leaves more disorder than a real glass has, and the composition may really crystallise or unmix. VASP then calculated the cells in r²SCAN+rVV10 at one k-point, without spin. A learned potential proposes how the ions follow a strain or a field, and directions in which it slides are pinned. That can leave one cell's modulus a fifth too high. The moduli are Voigt's averages, an upper bound. Neighbours are counted within 0.4 Å of the sum of their covalent radii but not across four-membered rings, and their means are over the atoms. The mean bond length averages each kind of bond's median. The formation energy is from the elements' crystals and molecules, with no correction. The electrons' responses are plain r²SCAN's. The spectrum is of independent electrons on a finer mesh, with the empty bands raised by HSE06's shift. Tauc's line is fitted where α is 100,000 to 400,000 per cm. The index is at 1550 nm, from that spectrum alone. The index leaves out the defects' absorption, below the Tauc gap or under 0.25 eV in r²SCAN. A nearly gapless cell's index can be a fifth from the others'.", "check_against_measurements": {"summary": "Against measurements on chalcogenide films and glasses, this method's mean error, and its root-mean-square error in a change, were: density 3% low and 4% (32 cases, and 1 with no value); Young's modulus 14% low and 20% (32 cases); index 7% high and 11% (18 cases); dielectric constant κ 4% high and 24% (8 cases, and 2 with no value); Tauc gap 22% low and 29% (27 cases). Over amorphous materials of all sorts, they were 1% high and 2% for 50 bond lengths, and 1% high and 13% for 53 coordination numbers. Between like materials the Tauc gap did no better than predicting no change. There were too few cases to judge dielectric constant κ. No formation energy or thermal conductivity was compared.", "properties": {"density": {"bar": "met", "least_change_taken_as_resolved": "10%"}, "Young's modulus": {"bar": "missed, with an error in a change of 20%, against a bar of 13% and 44% for predicting no change", "least_change_taken_as_resolved": "22%"}, "refractive index": {"bar": "missed, with an error in a change of 11%, against a bar of 3.5% and 22% for predicting no change", "least_change_taken_as_resolved": "13%"}, "mean bond length": {"bar": "missed, with an error in a change of 2.7% among films, against a bar of 2% and 22% for predicting no change", "least_change_taken_as_resolved": "4%"}, "mean coordination number": {"bar": "missed, with an error in a change of 13% (15% among films), against a bar of 10% and 69% for predicting no change", "least_change_taken_as_resolved": "17%"}}, "failed": {"Tauc gap, between like materials": "an error in a change of 29%, against a bar of 9% and 24% for predicting no change"}}, "atoms_in_the_cell": {"P": 14, "Se": 86}, "density_g_per_cm3": 4.01, "youngs_modulus_gpa": 13.251, "mean_coordination": 2.16, "mean_bond_length_angstrom": 2.321, "formation_energy_ev_per_atom": 0.06, "static_dielectric_constant": 9.123, "refractive_index": 2.699, "tauc_gap_ev": 1.359, "bulk_modulus_gpa": 10.971, "shear_modulus_gpa": 5.102, "electronic_dielectric_constant": 7.079, "hse06_gap_between_levels_at_gamma_ev": 1.764, "failures": [], "structure_from_the_learned_potential": {"cubic_cell_side_angstrom": 14.398, "positions_angstrom": {"P": [[3.36, 2.179, 5.444], [6.21, 10.008, 9.537], [6.924, 11.253, 13.287], [4.886, 2.72, 8.397], [6.965, 10.924, 5.707], [2.345, 0.909, 13.512], [2.564, 11.435, 7.875], [2.376, 13.683, 10.586], [12.127, 10.824, 5.29], [0.671, 12.648, 5.013], [0.674, 6.61, 6.772], [7.907, 13.712, 1.325], [5.682, 3.609, 11.63], [7.796, 8.308, 0.105]], "Se": [[8.152, 1.692, 3.782], [4.241, 12.471, 5.125], [3.295, 13.382, 12.627], [10.728, 0.98, 9.502], [12.844, 0.328, 2.029], [2.495, 0.175, 1.26], [8.384, 10.029, 10.181], [11.222, 11.045, 12.414], [0.006, 7.219, 11.284], [13.572, 9.415, 6.307], [3.19, 9.803, 11.154], [8.749, 2.064, 12.716], [1.058, 8.379, 2.786], [6.488, 12.93, 2.895], [9.989, 6.047, 6.683], [1.375, 4.898, 0.629], [5.336, 1.556, 11.589], [7.854, 4.183, 12.329], [11.54, 4.276, 11.274], [12.187, 8.84, 8.15], [0.109, 0.491, 13.097], [1.347, 5.591, 8.707], [2.537, 9.408, 8.927], [8.506, 10.464, 0.384], [13.594, 2.422, 1.496], [3.844, 3.98, 6.694], [1.798, 1.262, 10.13], [13.655, 3.215, 10.853], [6.708, 12.572, 7.018], [14.177, 3.761, 8.687], [2.9, 10.244, 0.124], [10.518, 2.181, 3.816], [8.224, 7.34, 12.696], [13.906, 13.32, 0.288], [11.666, 11.766, 10.236], [8.436, 3.444, 8.871], [2.228, 4.645, 12.969], [6.981, 2.332, 7.428], [13.433, 11.732, 3.659], [13.099, 7.872, 13.114], [0.723, 12.149, 10.681], [10.639, 1.538, 6.053], [8.741, 0.799, 10.724], [5.031, 0.872, 5.34], [12.841, 5.922, 2.393], [5.139, 4.642, 9.664], [8.088, 9.124, 6.556], [3.519, 6.856, 4.137], [2.686, 7.624, 6.23], [6.335, 8.358, 7.936], [11.757, 4.82, 13.504], [4.738, 4.891, 13.212], [5.268, 8.674, 11.174], [7.677, 1.609, 1.519], [9.153, 5.396, 1.659], [10.49, 9.78, 4.413], [0.252, 0.498, 4.69], [9.935, 13.692, 6.112], [9.898, 13.052, 1.223], [2.412, 12.082, 3.648], [4.006, 1.847, 1.971], [6.578, 4.632, 4.239], [12.668, 5.199, 4.613], [3.898, 12.807, 9.104], [6.922, 4.731, 1.907], [6.667, 13.481, 13.828], [11.849, 6.547, 8.042], [5.821, 6.805, 4.621], [2.739, 3.147, 3.416], [13.234, 10.221, 13.318], [0.469, 4.818, 5.373], [12.364, 14.03, 10.485], [9.047, 7.699, 1.953], [11.761, 12.405, 6.874], [8.126, 11.964, 11.463], [5.609, 7.979, 0.713], [1.548, 1.244, 6.509], [13.138, 8.244, 2.481], [8.258, 5.703, 8.225], [2.223, 6.959, 11.97], [0.517, 12.304, 8.339], [4.854, 10.077, 1.435], [1.952, 8.124, 0.624], [11.501, 2.812, 0.304], [4.968, 10.112, 5.123], [8.188, 11.432, 3.856]]}}, "structure_relaxed_by_dft": {"cubic_cell_side_angstrom": 14.41, "positions_angstrom": {"P": [[3.284, 2.086, 5.523], [6.379, 10.116, 9.776], [7.019, 11.363, 13.25], [4.889, 2.711, 8.393], [7.036, 10.956, 5.629], [2.517, 0.73, 13.507], [2.457, 11.319, 7.776], [2.405, 13.54, 10.556], [12.026, 10.866, 5.302], [0.643, 12.573, 5.025], [0.545, 6.684, 6.69], [7.894, 13.815, 1.287], [5.637, 3.571, 11.618], [7.697, 8.419, 0.28]], "Se": [[8.049, 1.799, 3.758], [4.2, 12.37, 5.035], [3.444, 13.221, 12.552], [10.902, 1.074, 9.594], [13.013, 0.318, 2.084], [2.82, 14.366, 1.223], [8.538, 9.99, 10.427], [11.301, 11.113, 12.511], [0.063, 7.343, 11.172], [13.474, 9.428, 6.283], [3.219, 9.739, 11.059], [8.717, 2.086, 12.718], [1.108, 8.309, 2.675], [6.534, 12.985, 2.886], [10.031, 6.071, 6.678], [1.235, 4.925, 0.431], [5.338, 1.516, 11.515], [7.771, 4.202, 12.351], [11.589, 4.416, 11.301], [12.17, 8.852, 8.196], [0.252, 0.275, 13.161], [1.422, 5.874, 8.646], [2.747, 9.299, 8.764], [8.527, 10.551, 0.389], [13.688, 2.354, 1.322], [3.763, 3.93, 6.739], [1.75, 1.099, 10.186], [13.801, 3.514, 10.996], [6.667, 12.636, 6.888], [0.104, 3.847, 8.841], [2.755, 10.213, 14.293], [10.434, 2.178, 3.753], [7.914, 7.319, 12.92], [14.039, 13.195, 0.369], [11.714, 11.847, 10.319], [8.434, 3.515, 8.854], [2.19, 4.634, 12.816], [6.997, 2.394, 7.382], [13.384, 11.696, 3.678], [13.147, 7.891, 13.017], [0.78, 11.966, 10.753], [10.576, 1.622, 6.018], [8.846, 0.88, 10.705], [4.981, 0.824, 5.415], [12.993, 5.727, 2.331], [5.079, 4.631, 9.648], [8.174, 9.244, 6.627], [3.536, 6.828, 4.183], [2.306, 7.925, 5.854], [6.435, 8.56, 8.074], [11.658, 4.802, 13.586], [4.651, 4.816, 13.22], [5.322, 8.627, 11.202], [7.575, 1.703, 1.495], [9.015, 5.441, 1.63], [10.443, 9.755, 4.379], [0.272, 0.42, 4.705], [9.798, 13.829, 6.243], [9.909, 13.241, 1.094], [2.313, 11.906, 3.616], [4.038, 1.815, 2.054], [6.526, 4.658, 4.366], [12.714, 4.961, 4.527], [3.796, 12.785, 8.896], [6.764, 4.963, 2.03], [6.628, 13.563, 13.829], [11.878, 6.55, 8.05], [5.752, 6.756, 5.068], [2.622, 3.003, 3.455], [13.288, 10.212, 13.405], [0.465, 4.783, 5.445], [12.485, 14.084, 10.59], [9.117, 7.738, 1.984], [11.58, 12.41, 6.897], [8.354, 12.065, 11.536], [5.665, 8.366, 1.436], [1.498, 1.147, 6.612], [13.197, 8.066, 2.472], [8.266, 5.768, 8.2], [2.287, 6.978, 11.862], [0.406, 12.042, 8.449], [4.732, 10.475, 1.258], [1.985, 8.08, 0.475], [11.543, 2.681, 0.17], [5.067, 10.069, 5.011], [8.296, 11.445, 3.779]]}}, "run_times": ["melt and quench on a learned NEP in LAMMPS, and an anneal on PET-MAD-S 1.6, 6 runs (100 atoms): 734 to 847 s each on 4 vCPUs (AMD EPYC, Intel Xeon).", "r²SCAN+rVV10 relaxation in VASP, 6 runs (100 atoms): 863 to 2,503 s each on 16 vCPUs (AMD EPYC, Intel Xeon).", "r²SCAN response to a field in VASP, 3 runs (100 atoms): 1,433 to 3,371 s each on 16 vCPUs (AMD EPYC, Intel Xeon).", "r²SCAN+rVV10 force constants in VASP, 3 runs (100 atoms): 424 to 480 s each on 16 vCPUs (AMD EPYC, Intel Xeon).", "r²SCAN+rVV10 elastic constants in VASP, 5 runs (100 atoms): 728 to 1,172 s each on 16 vCPUs (AMD EPYC).", "HSE06 levels in VASP, 4 runs (100 atoms): 138 to 292 s each on 16 vCPUs (AMD EPYC, Intel Xeon).", "r²SCAN optical spectrum in VASP, 4 runs (100 atoms): 401 to 782 s each on 16 vCPUs (AMD EPYC, Intel Xeon).", "r²SCAN response to a field in VASP, with no result: 135 s on 16 vCPUs (AMD EPYC).", "r²SCAN+rVV10 elastic constants in VASP, with no result: 246 s on 16 vCPUs (AMD EPYC)."]}